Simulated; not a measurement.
{"material": "amorphous SiO₂/largely crystalline HfO₂ with an oxide layer of 75% P and 25% La", "family": "dipole layers between amorphous silica and largely crystalline hafnia", "design": {"dopant": "La", "codopant": "P", "share": 75}, "added_cations_1e14_per_cm2": {"La": 1.81, "P": 5.44}, "method": "Learned potentials made this structure. NEP89 quenched the two films, and PET-MAD relaxed them, and then, with every mass set to 25 u, melted the middle of the stack at 5000 K, held it at 3200 K for 4.5 ps, cooled it to 1400 K in 9 ps and then to 100 K, and relaxed it. r²SCAN at 500 eV (PAW, Γ point, dipole correction) then relaxed it for up to 12 steps, towards 0.12 eV/Å. Atoms tagged 0 stayed where the potentials put them, and those tagged 2 moved as one body. The undoped stacks' and crystalline oxides' values were calculated beforehand in the DFT code, with the same PAW files. A threshold shift is the vacuum step of a blank, which is the same stack with a layer of HfO₂, less this stack's. In trials with P alone, no chain of bonds joined the silica to the hafnia in 3 of 16 cells. The shift of such a cell is that of two separate faces with the oxide between them, and not of a bonded gate stack.", "check_against_measurements": "This method missed its check: for six elements, differences between mean shifts were 0.32 V off, where 0.25 was allowed and predicting no change gives 0.44. That supports a large change's direction, and not its size. The other quantities are unchecked. No measured shift was compared for P.", "limits": "There is no silicon channel, gate metal or fixed charge, and the layer was put at the interface by hand. The potentials have no explicit long-range electrostatics. PET-MAD's energies favour large dipoles more than r²SCAN's do, so it probably exaggerates differences between layers. The slab's free faces can set its gap. The melt's height is fixed by an assumed volume for each oxide, which the added thickness mostly repeats.", "note": "This is one small glass. Its step scatters from glass to glass by 0.6 to 1.2 V, depending on the layer, so only the mean of many is a prediction. A state's shares are as the DFT code divides it among the atoms, and another division would give other shares.", "zero_of_the_shifts": "The blank only adds HfO₂ to HfO₂, which should shift nothing, yet its vacuum step lies 0.26 ± 0.05 V from that of the stack with no layer, for an unknown cause. So the zero of these shifts is unsure by about that much, and those from the blank were mostly more negative than the measured ones.", "threshold_shift_of_all_cells_V": {"mean": -0.51, "standard_error": 0.103, "cells": 127, "mean_from_the_stack_with_no_layer": -0.246}, "r2SCAN": {"vacuum_step_hafnia_less_silica_eV": -3.333, "slab_gap_eV": 2.57, "highest_filled_state_shares": {"O": 0.94, "Si": 0.06, "Hf": 0.0, "P": 0.0, "La": 0.0}, "lowest_empty_state_shares": {"O": 0.39, "Si": 0.0, "Hf": 0.61, "P": 0.0, "La": 0.0}, "threshold_shift_V": 2.231, "largest_force_left_eV_per_angstrom": 0.937, "dopants": {"La": {"effective_coordination_number": 4.38, "oxygen_bond_angstrom": 2.347, "share_of_its_oxygens_on_Si": 0.56, "share_of_its_oxygens_on_Hf": 0.0}, "P": {"effective_coordination_number": 3.88, "oxygen_bond_angstrom": 1.53, "share_of_its_oxygens_on_Si": 0.1, "share_of_its_oxygens_on_Hf": 0.52}}, "Si_O_Si_bridges": 46, "oxygens_on_one_Si": 5, "O_O_bonds": 0}, "structure_from_the_learned_potentials": {"cell_angstrom": [10.5, 10.5, 30.0], "elements": "O Si O Si O O Si Si O Si O Si O O O O Si O O O O Si Si O O O Si O O O O O Si O O O O Si O O O O Si O O Si Si Si O O O Si O O Si O O O O O O Si Si O O O O O Si Si Si Si O O O O O Hf O Hf O Hf O O O O Hf O O O Hf O O O Hf Hf O O O O O Hf O O O Hf O O O O O Hf Hf Hf Hf Hf Hf O O Hf O O O O Hf Hf O Hf O O Hf O Hf O O O O Hf Hf Hf O O O O O P P O O O O La P O O O O O P O P La O O P O O O O O", "tags": "11000111100000111010100001100110101010001001010000001100100111111111110012121112111122121221121111122122122212211212212221221212222211112212121111111111111111111111111111", "positions_angstrom": [[3.73, 0.11, 13.09], [6.871, 2.247, 11.17], [5.775, 4.204, 5.469], [0.482, 7.724, 6.113], [7.397, 4.171, 7.479], [2.598, 3.35, 9.742], [4.032, 1.028, 11.657], [2.464, 10.119, 14.029], [6.677, 3.685, 11.824], [7.151, 4.893, 6.032], [1.87, 5.605, 8.348], [2.647, 4.184, 8.358], [4.549, 8.046, 6.37], [10.038, 4.964, 7.344], [6.888, 2.446, 9.564], [3.834, 5.295, 9.971], [4.908, 6.47, 9.814], [0.224, 9.252, 5.568], [7.922, 7.809, 9.843], [6.677, 8.81, 7.483], [5.696, 1.209, 11.775], [1.114, 0.074, 6.021], [10.056, 5.0, 5.713], [2.691, 8.866, 8.274], [0.391, 0.531, 7.389], [1.765, 4.817, 11.664], [3.157, 4.099, 11.132], [0.072, 7.45, 7.688], [1.223, 1.496, 5.24], [10.338, 5.719, 9.896], [1.314, 9.398, 13.18], [8.544, 4.627, 5.208], [3.078, 9.093, 9.852], [0.797, 4.043, 5.232], [0.382, 0.832, 11.863], [3.434, 2.932, 5.524], [7.24, 10.023, 10.162], [5.918, 7.465, 7.002], [4.088, 4.281, 7.623], [10.306, 6.548, 5.23], [7.335, 8.616, 12.502], [8.363, 1.619, 7.574], [0.286, 5.98, 8.369], [10.15, 3.355, 11.153], [2.669, 10.062, 6.074], [8.055, 8.877, 11.1], [9.507, 0.617, 8.196], [7.537, 9.067, 8.829], [5.611, 6.534, 8.294], [2.092, 7.518, 6.061], [8.942, 9.605, 8.301], [4.738, 3.371, 6.427], [8.282, 1.596, 11.731], [9.836, 1.228, 9.628], [7.131, 2.637, 7.964], [1.788, 3.089, 7.486], [9.87, 5.63, 12.435], [5.706, 2.26, 7.197], [6.842, 6.506, 6.065], [6.004, 6.136, 10.975], [3.732, 0.013, 10.405], [9.81, 1.809, 11.112], [5.802, 5.032, 12.199], [4.182, 7.932, 10.152], [4.256, 4.61, 12.306], [1.624, 9.099, 10.624], [9.636, 9.068, 11.52], [3.322, 2.424, 11.779], [0.611, 9.72, 11.726], [0.201, 4.896, 11.284], [1.808, 2.898, 5.848], [3.081, 8.616, 6.708], [2.104, 5.58, 21.179], [2.022, 9.067, 24.788], [10.375, 2.652, 18.779], [5.522, 9.065, 24.784], [3.725, 0.625, 19.128], [0.35, 6.608, 20.7], [9.253, 7.956, 20.621], [3.773, 2.668, 24.35], [3.509, 3.424, 19.112], [3.572, 1.875, 20.674], [7.664, 7.061, 16.525], [4.089, 8.707, 19.985], [3.775, 4.137, 22.959], [7.274, 4.136, 22.968], [5.315, 4.213, 19.007], [2.031, 6.624, 24.732], [2.064, 0.275, 21.08], [0.272, 4.14, 22.971], [7.272, 2.663, 24.354], [3.748, 6.147, 18.745], [8.991, 0.22, 21.199], [9.022, 6.623, 24.739], [3.596, 6.93, 20.688], [0.177, 1.46, 20.615], [6.064, 1.711, 15.189], [6.889, 8.526, 19.672], [0.334, 5.233, 19.208], [2.026, 3.816, 24.779], [7.276, 1.411, 22.768], [5.501, 9.998, 19.133], [3.78, 6.666, 22.773], [0.265, 1.414, 22.773], [1.721, 2.779, 20.537], [5.525, 5.255, 23.256], [0.27, 9.386, 22.974], [7.275, 6.664, 22.777], [6.109, 5.488, 17.549], [3.771, 9.385, 22.967], [9.02, 3.815, 24.787], [9.078, 4.112, 19.364], [1.605, 3.712, 18.553], [3.774, 7.917, 24.36], [2.242, 9.616, 19.209], [0.272, 7.919, 24.367], [9.022, 5.256, 23.263], [0.247, 10.31, 19.344], [5.524, 1.372, 24.72], [7.272, 7.916, 24.364], [3.771, 1.411, 22.768], [3.859, 1.274, 16.146], [7.274, 9.383, 22.969], [5.524, 6.621, 24.733], [8.827, 9.591, 19.495], [0.271, 2.668, 24.358], [9.028, 2.748, 20.9], [5.523, 10.499, 23.25], [0.274, 6.666, 22.782], [9.02, 9.067, 24.792], [2.021, 0.003, 23.256], [5.52, 3.814, 24.78], [7.43, 6.893, 20.683], [1.951, 7.744, 17.966], [7.182, 3.476, 19.294], [8.972, 5.443, 21.118], [2.021, 1.376, 24.724], [9.021, 0.003, 23.257], [7.145, 1.865, 20.721], [2.025, 5.256, 23.258], [5.353, 2.941, 17.331], [9.018, 1.373, 24.731], [5.341, 2.939, 20.759], [5.541, 5.88, 20.739], [5.896, 0.471, 17.312], [7.59, 5.78, 17.438], [8.811, 8.25, 16.247], [7.403, 0.54, 19.234], [9.885, 7.512, 15.521], [1.909, 0.073, 17.314], [1.749, 8.016, 20.511], [8.42, 6.653, 13.624], [4.142, 8.45, 16.038], [3.66, 6.942, 16.287], [2.978, 9.055, 15.173], [8.548, 4.667, 17.109], [2.073, 5.27, 17.188], [4.271, 9.036, 17.42], [2.308, 1.194, 16.404], [6.486, 5.637, 13.512], [5.384, 1.663, 16.538], [6.419, 10.218, 13.956], [8.067, 9.216, 15.343], [5.554, 0.362, 21.053], [2.776, 6.547, 17.566], [5.357, 8.49, 15.168], [8.062, 6.137, 18.893], [1.822, 2.554, 16.831], [1.836, 0.854, 14.939], [9.116, 8.82, 17.616]]}, "structure_after_r2SCAN": {"cell_angstrom": [10.5, 10.5, 30.0], "elements": "O Si O Si O O Si Si O Si O Si O O O O Si O O O O Si Si O O O Si O O O O O Si O O O O Si O O O O Si O O Si Si Si O O O Si O O Si O O O O O O Si Si O O O O O Si Si Si Si O O O O O Hf O Hf O Hf O O O O Hf O O O Hf O O O Hf Hf O O O O O Hf O O O Hf O O O O O Hf Hf Hf Hf Hf Hf O O Hf O O O O Hf Hf O Hf O O Hf O Hf O O O O Hf Hf Hf O O O O O P P O O O O La P O O O O O P O P La O O P O O O O O", "tags": "11000111100000111010100001100110101010001001010000001100100111111111110012121112111122121221121111122122122212211212212221221212222211112212121111111111111111111111111111", "positions_angstrom": [[3.701, 0.2, 12.894], [6.869, 2.373, 11.143], [5.775, 4.204, 5.469], [0.482, 7.724, 6.113], [7.397, 4.171, 7.479], [2.622, 3.388, 9.749], [3.997, 1.14, 11.514], [2.446, 10.31, 13.862], [6.694, 3.792, 11.824], [7.151, 4.893, 6.032], [1.87, 5.605, 8.348], [2.647, 4.184, 8.358], [4.549, 8.046, 6.37], [10.038, 4.964, 7.344], [6.916, 2.513, 9.556], [3.811, 5.379, 9.993], [4.908, 6.528, 9.808], [0.224, 9.252, 5.568], [7.971, 7.72, 9.729], [6.677, 8.81, 7.483], [5.662, 1.332, 11.625], [1.114, 0.074, 6.021], [10.056, 5.0, 5.713], [2.691, 8.866, 8.274], [0.391, 0.531, 7.389], [1.741, 4.849, 11.668], [3.147, 4.173, 11.133], [0.072, 7.45, 7.688], [1.223, 1.496, 5.24], [10.322, 5.714, 9.891], [1.324, 9.422, 13.152], [8.544, 4.627, 5.208], [3.125, 9.165, 9.809], [0.797, 4.043, 5.232], [0.314, 0.813, 11.875], [3.434, 2.932, 5.524], [7.256, 9.888, 10.258], [5.918, 7.465, 7.002], [4.088, 4.281, 7.623], [10.306, 6.548, 5.23], [7.537, 8.41, 12.511], [8.363, 1.619, 7.574], [0.286, 5.98, 8.369], [10.144, 3.351, 11.155], [2.669, 10.062, 6.074], [8.156, 8.664, 11.055], [9.507, 0.617, 8.196], [7.537, 9.067, 8.829], [5.611, 6.534, 8.294], [2.092, 7.518, 6.061], [8.942, 9.605, 8.301], [4.738, 3.371, 6.427], [8.233, 1.64, 11.745], [9.81, 1.232, 9.632], [7.131, 2.637, 7.964], [1.788, 3.089, 7.486], [9.847, 5.617, 12.428], [5.706, 2.26, 7.197], [6.842, 6.506, 6.065], [5.992, 6.204, 10.982], [3.754, 0.136, 10.246], [9.779, 1.813, 11.109], [5.783, 5.121, 12.212], [4.245, 8.026, 10.139], [4.249, 4.67, 12.307], [1.71, 9.172, 10.626], [9.727, 8.988, 11.378], [3.29, 2.511, 11.782], [0.626, 9.714, 11.687], [0.183, 4.899, 11.27], [1.808, 2.898, 5.848], [3.081, 8.616, 6.708], [1.995, 6.168, 20.842], [1.916, 9.743, 24.44], [10.217, 3.206, 18.437], [5.416, 9.741, 24.436], [3.62, 1.085, 18.803], [0.247, 7.17, 20.332], [9.153, 8.537, 20.311], [3.667, 3.343, 24.002], [3.412, 3.758, 18.482], [3.498, 2.424, 20.257], [7.528, 7.841, 16.334], [3.982, 9.23, 19.65], [3.669, 4.813, 22.611], [7.168, 4.812, 22.62], [5.221, 4.567, 18.309], [1.925, 7.3, 24.385], [1.954, 0.9, 20.76], [0.166, 4.816, 22.624], [7.166, 3.339, 24.007], [3.737, 6.494, 18.432], [8.867, 0.877, 20.854], [8.916, 7.299, 24.392], [3.538, 7.445, 20.324], [0.075, 2.082, 20.266], [5.903, 1.881, 14.676], [6.816, 9.081, 19.336], [0.242, 5.761, 18.854], [1.92, 4.492, 24.432], [7.17, 2.087, 22.421], [5.41, 10.502, 18.75], [3.675, 7.341, 22.426], [0.159, 2.09, 22.426], [1.656, 3.37, 20.094], [5.419, 5.93, 22.908], [0.164, 10.061, 22.626], [7.169, 7.339, 22.43], [6.025, 6.113, 17.177], [3.665, 10.061, 22.62], [8.914, 4.49, 24.44], [8.966, 4.683, 19.053], [1.48, 4.188, 18.096], [3.668, 8.592, 24.013], [2.107, 10.155, 18.94], [0.166, 8.595, 24.02], [8.916, 5.931, 22.916], [0.145, 10.916, 19.055], [5.418, 2.047, 24.372], [7.167, 8.591, 24.016], [3.665, 2.086, 22.42], [3.688, 1.874, 15.796], [7.169, 10.059, 22.622], [5.418, 7.297, 24.386], [8.74, 10.155, 19.194], [0.165, 3.343, 24.01], [8.904, 3.381, 20.582], [5.417, 11.175, 22.903], [0.168, 7.342, 22.434], [8.914, 9.742, 24.444], [1.915, 0.678, 22.909], [5.414, 4.489, 24.433], [7.314, 7.463, 20.343], [2.066, 8.219, 17.677], [7.124, 3.945, 18.765], [8.871, 6.04, 20.778], [1.915, 2.051, 24.377], [8.915, 0.679, 22.91], [7.04, 2.425, 20.324], [1.92, 5.932, 22.91], [5.363, 3.55, 16.574], [8.913, 2.048, 24.383], [5.235, 3.527, 20.213], [5.449, 6.556, 20.584], [5.684, 1.134, 17.061], [7.49, 6.462, 17.072], [8.744, 8.939, 15.973], [7.303, 1.067, 18.884], [9.776, 8.166, 15.252], [1.877, 0.517, 17.025], [1.615, 8.588, 20.188], [8.481, 6.427, 13.86], [4.305, 8.766, 15.729], [3.73, 7.293, 15.991], [3.072, 9.485, 15.125], [8.45, 5.454, 16.513], [2.002, 5.771, 16.829], [4.659, 9.286, 17.097], [2.165, 1.612, 16.035], [6.432, 5.702, 13.547], [5.254, 2.126, 16.003], [6.524, 10.396, 13.403], [8.034, 9.993, 15.188], [5.446, 0.981, 20.716], [2.805, 6.982, 17.243], [5.387, 8.75, 14.713], [7.969, 6.647, 18.556], [1.525, 2.932, 16.411], [1.733, 1.114, 14.616], [9.107, 9.442, 17.348]]}, "run_times": ["melt and quench of 2 cells with the learned potential PET-MAD, 64 runs (170 atoms): 2,454 to 5,757 s each on 4 vCPUs (AMD EPYC, Intel Xeon).", "r²SCAN relaxation, 128 runs (170 atoms): 108 to 1,222 s each on 16 vCPUs (AMD EPYC, Intel Xeon).", "HSE06 single point, 4 runs (170 atoms): 408 to 921 s each on 16 vCPUs (AMD EPYC, Intel Xeon)."]}